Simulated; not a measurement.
{"formula": "CoRh5Ir6", "space_group": "Immm", "property": "electric field gradients and quadrupole couplings", "method": {"name": "r²SCAN", "program": "dft", "known_error": "These runs use the DFT code's usual PAW data, as the ground state did."}, "notes": ["The gradients are for atoms at rest. Vzz is the tensor's principal value of largest size. A coupling is the size of eQVzz/h, for the isotope's tabulated quadrupole moment Q (Stone, IAEA, INDC(NDS)-0833, 2021). A site's number counts its element's sites in the structure's order.", "Spin–orbit coupling is left out, which can move the gradients at and beside Ir. In our tests it moved some heavy elements' by next to nothing, and Bi's in Bi₂Se₃ by over half.", "The gradients are those of the magnetic state, whose order, uneven filling of the orbitals or slight distortion can give a site a gradient or an asymmetry that the structure's symmetry forbids. Where it makes a site's atoms differ, the largest is given. An NQR line leaves out the hyperfine field of that order, which would split it.", "The remaining notes are on the crystal's structure and ground state.", "r²SCAN puts the magnetic metals Cr, Fe and Co too low in energy beside many of their compounds, so one that has been made can seem unstable, most of all where that element is among its competing phases.", "r²SCAN can give a metal moments that are too large, or that the real one lacks, and can choose the wrong order."], "caution": "Some of these results are doubtful; see the notes after them.", "structure": {"cell": {"a": 3.806, "b": 7.605, "c": 11.418}, "sites": [["Co", "2a", 0, 0, 0], ["Rh", "2d", 0.5, 0, 0.5], ["Rh", "4i", 0, 0, 0.3336], ["Rh", "4j", 0.5, 0, 0.1652], ["Ir", "4h", 0, 0.253, 0.5], ["Ir", "8l", 0, 0.2481, 0.1659]], "relaxed_in": "r²SCAN", "starting_structure": "a calculated one from the Alexandria database"}, "values": {"sites": {"Co": {"Vzz_1e21_V_per_m2": null}, "Rh1": {"Vzz_1e21_V_per_m2": -1.56, "asymmetry": 0.74}, "Rh2": {"Vzz_1e21_V_per_m2": -1.11, "asymmetry": 0.23}, "Rh3": {"Vzz_1e21_V_per_m2": 0.99, "asymmetry": 0.06}, "Ir1": {"Vzz_1e21_V_per_m2": -4.53, "asymmetry": 0.49, "Vzz_axis": "along c", "isotope": "191Ir", "quadrupole_coupling_size_MHz": 89.3, "highest_NQR_line_MHz": 46.4}, "Ir2": {"Vzz_1e21_V_per_m2": -2.72, "asymmetry": 0.75, "Vzz_axis": "along a", "isotope": "191Ir", "quadrupole_coupling_size_MHz": 53.6, "highest_NQR_line_MHz": 29.2}}}, "ground_state": {"method": "r²SCAN", "program": "dft", "energy_above_hull_meV_per_atom": 32, "magnetic_order": "antiferromagnetic", "kind_of_order_is_decided_in_this_method": false}, "notes_on_the_results": {"notes": ["In 10²¹ V/m², Vzz comes out as +0.41 (asymmetry 0.57) at Co. That isn't given as a value, since it changes much with the k-points.", "By Löwdin's projections in the DFT code, Ir1's d orbitals hold 7.87 electrons, and dxy + dx²−y² − (dxz + dyz)/2 − dz² is +0.04, with z along the axis of Vzz; Ir2's d orbitals hold 7.87 electrons, and dxy + dx²−y² − (dxz + dyz)/2 − dz² is +0.03, with z along the axis of Vzz. These counts move charge from anions to cations, so they compare only between sites with like neighbours, and to about 0.03 electron. A positive imbalance makes Vzz more positive, but uneven p orbitals, which aren't counted, often outweigh it.", "The gradient at Ir1 and Ir2 is less sure than the known error says.", "At Rh1, Rh2 and Rh3, a coarser mesh of k-points may change the gradient by up to a quarter, or by 0.04 × 10²¹ V/m² where it is small.", "The remaining notes are on the crystal's structure and ground state.", "The magnetic order is undecided, since the lowest states are too close to rank with confidence."]}, "run_times": {"this_property": ["r²SCAN single point with electric field gradients (24 atoms, 576 k-points, spin-polarised): 3.0 min on 16 vCPUs (Intel Xeon).", "r²SCAN single point with electric field gradients on a coarser k-mesh as a check (24 atoms, 270 k-points, spin-polarised): 3.1 min on 16 vCPUs (Intel Xeon).", "r²SCAN single point (24 atoms, 270 k-points, spin-polarised): 2.7 min on 16 vCPUs (Intel Xeon).", "Together these used 2.3 vCPU-hours."]}}